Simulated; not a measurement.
{"formula": "Li2UHf2S6", "space_group": "C2/m", "property": "band gap", "method": {"name": "HSE06, without phonons or spin–orbit coupling", "program": "dft", "known_error": "In our tests HSE06 left no gap in two magnets that are measured to have one of about 1 eV or more."}, "notes": ["The calculation keeps the crystal's symmetry, so it could miss a gap that needs orbitals or charges to order, or atoms to pair.", "The remaining notes are on the crystal's structure and ground state.", "A partly filled 5f shell has several states in r²SCAN, and a calculation can end in one that is up to 0.1 eV per atom above the lowest, with another gap and another ranking of the magnetic orders. In our tests, r²SCAN's volumes for metals with moments on uranium ran from 4% too small to 7% too large.", "DFT can miss strong correlation in the 5f bands of uranium, so the real states at the Fermi level may be quite different.", "r²SCAN can give a metal moments that are too large, or that the real one lacks, and can choose the wrong order."], "caution": "The crystal's structure or ground state is in some doubt; see the notes after the results.", "structure": {"cell": {"a": 6.423, "b": 11.269, "c": 6.573, "beta": 109.31}, "sites": [["Li", "4g", 0, 0.1681, 0], ["U", "2c", 0, 0, 0.5], ["Hf", "4h", 0, 0.335, 0.5], ["S", "4i", 0.2716, 0, 0.2537], ["S", "8j", 0.2445, 0.3208, 0.2571]], "relaxed_in": "r²SCAN", "starting_structure": "a calculated one from the Alexandria database"}, "values": {"band_gap_eV": 0.0}, "ground_state": {"method": "r²SCAN", "program": "dft", "energy_above_hull_meV_per_atom": 60, "band_gap_eV": 0.0, "band_gap_with_spin_orbit_eV": 0.0, "magnetic_order": "antiferromagnetic"}, "notes_on_the_results": {"notes": ["The remaining notes are on the crystal's structure and ground state.", "The ground state's moments on uranium are the spins alone, without the orbital moments that spin–orbit coupling brings. The real moments on uranium, and their order, may be quite different, and in many such metals they vanish."]}, "run_times": {"this_property": ["HSE06 single point with band energies, 2 runs (22 atoms, 32 k-points, bands at 8 k-points, spin-polarised): 24 to 26 min each on 32 vCPUs (AMD EPYC).", "PBEsol+U single point, 3 runs (22 atoms, 8 k-points, spin-polarised): 14 s to 2.7 min each on 4 vCPUs (AMD EPYC), summing to 3.4 min.", "PBEsol+U search for the lowest filling of the orbitals (22 atoms, 8 k-points, spin-polarised, light settings): 2.2 min on 4 vCPUs (AMD EPYC).", "HSE06 single point with band energies, with its SCF unconverged, 4 runs (22 atoms, 32 k-points, bands at 8 k-points, spin-polarised): 2.5 to 5.6 min each on 32 vCPUs (AMD EPYC), summing to 15 min.", "Together these used 35 vCPU-hours."]}}